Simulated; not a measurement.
{"material": "amorphous B₆₄Si₃₆ oxide", "family": "silicate glasses and oxynitrides", "design": {"base": "Si", "second": "B", "second_percent": 64, "third": null, "third_percent": 0, "fourth": null, "fourth_percent": 0, "nitrogen": 0}, "nominal_atomic_percent": {"B": 23.88, "O": 62.69, "Si": 13.43}, "method": "One cell of this glass, which learned potentials quenched from the melt and DFT then relaxed. One cell's values scatter about the glass's. Springs kept the hot anions from pairing. So fast a quench leaves more disorder than a real glass has, and the composition may really crystallise or unmix. VASP then calculated the cells in r²SCAN+rVV10 at one k-point, without spin. A cell counts as relaxed if no force is over 0.15 eV/Å. A learned potential proposes how the ions follow a strain or a field, and directions in which it slides are pinned. That can leave one cell's modulus a fifth too high. The moduli are Voigt's averages, an upper bound. Neighbours are counted within 1.32 times the cation's usual distance to its three nearest anions, and their means are over the cations. The mean bond length averages each kind of bond's median. The formation energy is from the elements' crystals and molecules, whose runs had their own cutoff and k-meshes, with no correction. The electrons' responses are plain r²SCAN's. The spectrum is of independent electrons on a finer mesh, with the empty bands raised by HSE06's shift. Tauc's line is fitted where α is 30,000 to 200,000 per cm, and no gap is given where it ends well below the cells' lowest transitions. The index is at 633 nm, from ε∞ in a finite field, with that spectrum's dispersion.", "check_against_measurements": {"summary": "Against measurements on dense films and bulk glasses of oxides and oxynitrides, this method's mean error, and its root-mean-square error in a change, were: density 1% low and 5% (45 cases); Young's modulus 18% low and 21% (29 cases); index 1% high and 3% (34 cases); dielectric constant κ 3% low and 37% (76 cases); Tauc gap 13% low and 23% (31 cases, and 1 with no value). Over amorphous materials of all sorts, they were 1% high and 2% for 50 bond lengths, and 1% high and 13% for 53 coordination numbers. No formation energy or thermal conductivity was compared.", "properties": {"density": {"bar": "met", "least_change_taken_as_resolved": "12%"}, "Young's modulus": {"bar": "missed, with an error in a change of 21% (23% among films), against a bar of 11% and 64% for predicting no change", "least_change_taken_as_resolved": "26%"}, "refractive index": {"bar": "missed, with an error in a change of 4.1% among films, against a bar of 3.5% and 19% for predicting no change", "least_change_taken_as_resolved": "7%"}, "dielectric constant κ": {"bar": "missed, with an error in a change of 37% (45% among films), against a bar of 15% and 90% for predicting no change", "least_change_taken_as_resolved": "57%"}, "Tauc gap": {"bar": "missed, with an error in a change of 23%, against a bar of 9% and 39% for predicting no change", "least_change_taken_as_resolved": "26%"}, "mean bond length": {"bar": "missed, with an error in a change of 2.7% among films, against a bar of 2% and 22% for predicting no change", "least_change_taken_as_resolved": "4%"}, "mean coordination number": {"bar": "missed, with an error in a change of 13% (15% among films), against a bar of 10% and 69% for predicting no change", "least_change_taken_as_resolved": "17%"}}}, "atoms_in_the_cell": {"B": 24, "O": 64, "Si": 14}, "density_g_per_cm3": 1.911, "youngs_modulus_gpa": 30.705, "mean_coordination": 3.368, "mean_bond_length_angstrom": 1.479, "formation_energy_ev_per_atom": -2.687, "bulk_modulus_gpa": 20.863, "shear_modulus_gpa": 12.236, "failures": [], "structure_from_the_learned_potential": {"cubic_cell_side_angstrom": 11.259, "positions_angstrom": {"B": [[10.572, 4.922, 9.68], [0.152, 8.548, 8.081], [9.884, 6.625, 8.129], [5.253, 6.374, 1.156], [3.599, 4.872, 3.908], [8.401, 7.85, 6.32], [5.872, 7.891, 6.009], [8.716, 2.425, 8.233], [0.954, 2.987, 6.469], [1.424, 3.926, 10.01], [1.743, 0.027, 0.972], [0.779, 7.302, 4.33], [2.195, 6.082, 10.9], [4.4, 8.682, 1.671], [8.605, 4.358, 3.012], [5.678, 8.439, 8.469], [4.18, 9.137, 5.246], [3.062, 6.18, 8.69], [10.035, 1.583, 6.453], [4.456, 0.369, 5.182], [5.1, 8.951, 10.685], [7.31, 8.244, 10.169], [5.009, 5.425, 10.021], [9.977, 1.34, 10.305]], "O": [[0.5, 4.504, 9.162], [10.374, 4.685, 11.026], [10.017, 2.074, 0.198], [2.831, 9.028, 5.44], [9.063, 2.442, 6.924], [4.9, 6.303, 11.082], [7.517, 2.922, 8.641], [0.975, 6.818, 5.585], [4.162, 9.125, 0.385], [2.077, 0.231, 10.913], [9.676, 0.275, 6.272], [0.506, 10.827, 1.288], [0.288, 5.521, 2.42], [6.352, 1.829, 10.757], [10.459, 9.535, 7.908], [3.828, 2.166, 11.2], [4.798, 10.345, 5.473], [4.293, 0.734, 3.876], [0.298, 9.779, 5.58], [0.766, 4.308, 6.192], [10.747, 7.515, 3.902], [4.212, 9.564, 2.7], [4.83, 7.42, 1.933], [9.63, 5.498, 8.88], [8.928, 9.04, 5.877], [7.152, 7.511, 5.866], [7.38, 3.892, 3.362], [9.636, 1.9, 9.112], [2.153, 4.686, 10.879], [2.138, 11.194, 6.825], [5.161, 0.38, 1.387], [5.506, 2.902, 1.803], [4.994, 8.058, 4.974], [7.989, 3.796, 11.133], [6.039, 5.438, 1.731], [11.032, 7.298, 8.453], [2.467, 5.973, 7.507], [9.561, 7.068, 1.552], [9.098, 5.492, 3.576], [5.27, 8.206, 7.219], [4.27, 1.28, 6.189], [3.007, 5.121, 5.097], [9.256, 9.757, 1.065], [8.519, 7.789, 10.551], [4.777, 8.963, 9.361], [0.028, 2.019, 6.164], [1.808, 7.349, 3.406], [9.38, 3.714, 2.079], [2.157, 2.596, 6.989], [4.341, 5.708, 8.862], [5.738, 4.295, 10.036], [2.404, 6.759, 9.749], [10.954, 8.727, 11.043], [3.425, 1.154, 8.771], [2.584, 0.291, 2.003], [4.866, 4.382, 3.901], [6.417, 8.751, 11.076], [2.959, 5.077, 2.698], [9.047, 6.952, 7.116], [10.312, 0.028, 10.337], [1.57, 2.584, 9.939], [2.057, 6.726, 0.828], [6.962, 8.133, 8.852], [1.451, 8.801, 7.725]], "Si": [[2.76, 1.516, 10.2], [4.073, 11.176, 2.493], [1.793, 6.141, 2.313], [5.227, 1.819, 0.663], [9.449, 3.568, 0.488], [5.93, 4.152, 2.71], [10.231, 6.395, 2.855], [1.716, 9.705, 6.395], [10.139, 9.994, 6.376], [3.007, 1.233, 7.205], [6.909, 3.209, 10.106], [1.833, 5.545, 6.112], [10.631, 10.273, 0.294], [9.527, 8.234, 0.467]]}}, "structure_relaxed_by_dft": {"cubic_cell_side_angstrom": 11.337, "positions_angstrom": {"B": [[10.665, 4.941, 9.699], [0.157, 8.597, 8.146], [9.96, 6.651, 8.139], [5.255, 6.432, 1.144], [3.627, 4.931, 3.93], [8.478, 7.912, 6.358], [5.931, 7.968, 6.052], [8.725, 2.432, 8.31], [0.971, 3.008, 6.553], [1.444, 3.936, 10.082], [1.758, 0.014, 0.977], [0.801, 7.348, 4.348], [2.204, 6.112, 10.968], [4.444, 8.755, 1.684], [8.655, 4.447, 2.977], [5.742, 8.453, 8.539], [4.195, 9.178, 5.302], [3.066, 6.22, 8.738], [10.095, 1.595, 6.554], [4.457, 0.343, 5.229], [5.17, 8.975, 10.767], [7.377, 8.229, 10.247], [5.016, 5.467, 10.09], [10.018, 1.373, 10.389]], "O": [[0.524, 4.501, 9.218], [10.442, 4.727, 11.048], [10.07, 2.131, 0.19], [2.843, 9.073, 5.504], [9.083, 2.424, 7.003], [4.895, 6.36, 11.144], [7.524, 2.934, 8.722], [1.005, 6.848, 5.595], [4.251, 9.211, 0.395], [2.095, 0.236, 10.998], [9.779, 0.274, 6.366], [0.512, 10.89, 1.281], [0.306, 5.576, 2.44], [6.392, 1.884, 10.884], [10.555, 9.606, 7.989], [3.856, 2.161, 11.28], [4.806, 10.392, 5.5], [4.274, 0.713, 3.924], [0.311, 9.834, 5.653], [0.817, 4.333, 6.261], [10.841, 7.565, 3.926], [4.25, 9.638, 2.715], [4.833, 7.473, 1.934], [9.735, 5.505, 8.874], [9.028, 9.109, 5.952], [7.219, 7.619, 5.892], [7.424, 3.983, 3.313], [9.638, 1.906, 9.197], [2.162, 4.714, 10.951], [2.152, 11.246, 6.903], [5.191, 0.42, 1.44], [5.492, 2.957, 1.829], [5.019, 8.1, 5.035], [8.043, 3.858, 11.17], [6.044, 5.488, 1.702], [11.092, 7.343, 8.485], [2.492, 6.047, 7.538], [9.703, 7.137, 1.534], [9.168, 5.57, 3.559], [5.348, 8.294, 7.271], [4.277, 1.241, 6.252], [3.028, 5.157, 5.121], [9.337, 9.815, 1.047], [8.607, 7.824, 10.624], [4.843, 8.972, 9.441], [0.004, 2.068, 6.299], [1.821, 7.411, 3.409], [9.43, 3.817, 2.035], [2.174, 2.582, 7.053], [4.344, 5.735, 8.927], [5.751, 4.338, 10.132], [2.394, 6.777, 9.805], [11.037, 8.818, 11.074], [3.437, 1.147, 8.844], [2.602, 0.255, 2.013], [4.906, 4.463, 3.909], [6.484, 8.738, 11.158], [2.977, 5.138, 2.721], [9.106, 6.984, 7.138], [10.369, 0.06, 10.436], [1.598, 2.593, 10.028], [2.075, 6.755, 0.824], [7.009, 8.083, 8.935], [1.461, 8.844, 7.789]], "Si": [[2.781, 1.515, 10.278], [4.092, 11.254, 2.523], [1.814, 6.196, 2.321], [5.249, 1.854, 0.697], [9.505, 3.635, 0.452], [5.954, 4.22, 2.704], [10.325, 6.459, 2.859], [1.734, 9.756, 6.463], [10.233, 10.07, 6.454], [3.017, 1.216, 7.274], [6.928, 3.255, 10.188], [1.864, 5.584, 6.149], [10.707, 10.355, 0.282], [9.626, 8.297, 0.443]]}}, "run_times": ["melt and quench on the learned potential PET-MAD-S 1.6 (with VASP's single points, to correct its pressure), 6 runs (99 to 102 atoms): 6,067 to 10,093 s each on 4 vCPUs (AMD EPYC).", "r²SCAN+rVV10 relaxation in VASP, 6 runs (99 to 102 atoms): 343 to 1,279 s each on 16 vCPUs (AMD EPYC, Intel Xeon).", "r²SCAN response to a field in VASP, 4 runs (99 to 102 atoms): 839 to 1,749 s each on 16 vCPUs (AMD EPYC).", "r²SCAN response to a field in VASP (again, by damped steps, as the Born charges had missed their sum rule), 3 runs (99 to 102 atoms): 2,004 to 2,321 s each on 16 vCPUs (AMD EPYC).", "r²SCAN+rVV10 force constants in VASP, 4 runs (99 to 102 atoms): 485 to 731 s each on 16 vCPUs (AMD EPYC, Intel Xeon).", "r²SCAN+rVV10 elastic constants in VASP, 6 runs (99 to 102 atoms): 627 to 1,162 s each on 16 vCPUs (AMD EPYC, Intel Xeon).", "HSE06 levels in VASP, 4 runs (99 to 102 atoms): 124 to 159 s each on 16 vCPUs (AMD EPYC, Intel Xeon).", "r²SCAN optical spectrum in VASP, 4 runs (99 to 102 atoms): 477 to 611 s each on 16 vCPUs (AMD EPYC)."]}